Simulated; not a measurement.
{"formula": "BaAgSn2S4", "space_group": "Cmcm", "property": "plasma frequency and Fermi velocity", "method": {"name": "r²SCAN+rVV10", "program": "The DFT code and BoltzTraP2 26.3.1", "known_error": "In our tests on 28 metals, its plasma frequencies missed the measured ones by 13% in the median and were mostly too high, most of all in the magnets Fe and FeSn, at 1.7 and 2.6 times the measured."}, "notes": ["BoltzTraP2 interpolated the bands from 258 irreducible k-points. The sums over the Fermi surface are at 300 K, without spin–orbit coupling. The plasma frequency is Drude's, unscreened. All electrons are taken to have one mean free path λ, which isn't calculated. Correlations that make electrons heavier are left out."], "structure": {"cell": {"a": 4.196, "b": 13.149, "c": 14.154}, "sites": [["Ag", "4c", 0, 0.1515, 0.25], ["Ba", "4c", 0, 0.8805, 0.25], ["Sn", "8f", 0, 0.3716, 0.5547], ["S", "4a", 0, 0, 0], ["S", "4c", 0, 0.554, 0.25], ["S", "8f", 0, 0.2702, 0.1083]], "relaxed_in": "r²SCAN+rVV10", "starting_structure": "a calculated one from the Alexandria database"}, "values": {"plasma_frequency_eV": 2.15, "rms_fermi_velocity_1e5_m_per_s": 3.42, "resistivity_times_mean_free_path_1e-16_ohm_m2": 38.5, "lowest_plasma_frequency_eV": 1.64, "highest_plasma_frequency_eV": 2.41, "resistivity_times_mean_free_path_along_best_axis_1e-16_ohm_m2": 31.9, "resistivity_times_mean_free_path_along_worst_axis_1e-16_ohm_m2": 62.4}, "ground_state": {"method": "r²SCAN+rVV10", "program": "dft", "energy_above_hull_meV_per_atom": 117, "magnetic_order": "none"}, "notes_on_the_results": {"notes": ["The plasma frequency is 2.41 eV along a, 2.32 along c and 1.64 along b, with a root mean square of 2.15. On their own k-mesh, these sums have 0.37 states per eV and atom at the Fermi level.", "The resistivity times λ is 31.9 × 10⁻¹⁶ Ω m² along c, 32.7 along a and 62.4 along b, with a harmonic mean of 38.5."]}, "run_times": {"this_property": ["r²SCAN+rVV10 single point with band energies, 5 runs (16 atoms, 180 k-points): from 11 s (bands at 50 k-points) to 31 s (bands at 320 k-points) on 16 vCPUs (AMD EPYC), summing to 1.7 min.", "BoltzTraP2, band interpolation and Boltzmann transport, 3 runs (16 atoms, 3 bands): from 3 s (50 irreducible k-points) to 3 s (258 irreducible k-points) on 4 vCPUs (AMD EPYC), summing to 9 s.", "Together these used 28 vCPU-minutes."]}}